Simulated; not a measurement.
{"formula": "TiPt", "space_group": "Pnma", "property": "orbital make-up of the electronic states", "method": {"name": "r²SCAN, with Löwdin's projections of the states", "program": "our DFT code", "known_error": "In our tests on 61 crystals, our DFT code and VASP agreed within 0.05 eV on a centre and 1 point on a share nine times in ten, but another choice of orbitals often changes a share by 10 to 60% of itself, and typically moves a centre by 0.1 eV, or by 0.3 for an early metal's d and 0.7 for a metal's p."}, "notes": ["Our DFT code projects the states on free atoms' orbitals, made orthogonal by Löwdin's method, and our own script averages over energy, so counts and shares are approximate.", "A shell's centre is the mean energy of the middle 80% of its filled states, over all its element's atoms, and its marks are the means around their 10% and 90% points. Its count includes its share of the bonds, so a formally empty shell has one too.", "Energies are from the Fermi level, and states are counted down to −12 eV, or −17 for Ti 3d. A shell may have gaps between its marks, so its centre is a mean and needn't be a level. Weight in a distant band can pull a mark far out, and the centre too.", "Densities of states are of both spins, and are converged to about 5%, except beside narrow peaks and in dips. Those at the Fermi level are averaged over about 0.1 eV, so beside a steep edge they take in its tail.", "The rest of the states lies in shells that aren't named, such as most elements' outer s, or in no orbital, as between the atoms. Most metals' empty p shells aren't projected on, so their neighbours' counts and shares take in part of that weight.", "These states are calculated without spin–orbit coupling, which would split Pt 5d."], "structure": {"cell": {"a": 5.718, "b": 4.289, "c": 5.265}, "sites": [["Ti", "4c", 0.1667, 0.25, 0.1397], ["Pt", "4c", 0.0466, 0.25, 0.6647]], "relaxed_in": "r²SCAN", "starting_structure": "a calculated one from the Open Quantum Materials Database"}, "values": {"filled_shells": {"Ti 3d": {"electrons_per_atom": 2.8, "centre_eV": -2.38, "lower_mark_eV": -5.6, "upper_mark_eV": -0.3}, "Pt 5d": {"electrons_per_atom": 8.9, "centre_eV": -4.27, "lower_mark_eV": -5.8, "upper_mark_eV": -2.5}}, "states_at_the_fermi_level_per_eV_per_atom": 0.56, "mean_states_per_eV_per_atom_in_ranges_from_the_fermi_level": {"−1.5 to 0 eV": 0.65, "−0.3 to 0 eV": 0.67, "0 to 0.3 eV": 0.52, "0 to 1.5 eV": 1.31}, "shares_at_the_fermi_level_percent": {"Ti 3d": 67, "Pt 5d": 11, "the rest": 21}, "states_at_the_fermi_level_per_eV_per_atom_of_its_element": {"Ti 3d": 0.75, "Pt 5d": 0.13}}, "ground_state": {"method": "r²SCAN", "program": "our DFT code", "energy_above_hull_meV_per_atom": 0, "magnetic_order": "none"}, "notes_on_the_results": {"notes": ["Within 1.5 eV of the Fermi level the density of states, per eV and atom and averaged over about 0.1 eV, is highest (2.58) at +1.10 eV. Within 1.5 eV of the Fermi level it is lowest (0.40) at the lower end of that range."]}, "run_times": {"this_property": ["Our DFT code, r²SCAN single point with density of states (8 atoms, 336 k-points, 2,340-point k-mesh for the density of states): 31 s on 16 vCPUs (Intel Xeon)."]}}